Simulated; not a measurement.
{"formula": "LaV3O9", "space_group": "P2_1/m", "property": "point defect", "of": {"defect": "Tb on La's site"}, "method": {"name": "HSE06 supercell at one k-point, with the atoms held where r²SCAN left them after a search in PBEsol, and corrected for its size, with the 4f electrons of Tb held in the core, as many as Tb³⁺ has", "program": "VASP 6.6.1, with our DFT code for the band gap and the permittivities, and pydefect 0.10.1 for the correction", "known_error": "This sort of defect wasn't checked systematically, but donors' levels deeper than 0.1 eV were 0.3 eV from measured ones on average, and anion vacancies' 0.5 eV; any level at which the 4f shell of Tb gains or loses an electron is missing, and so is any charge that needs one."}, "notes": ["Charges from +2 to −2 were calculated, in a supercell of 78 atoms whose images lie 9.5 Å apart. There, at one mean-value k-point, away from Γ, VASP relaxed 14 defect structures with PBEsol, and then, with r²SCAN, the best at each charge that the defect held. A relaxation stops, often at its first step in the second functional, once it is predicted to gain under 4 meV more in the first or 8 meV in the second, and that gain is counted. One that runs out of steps may have up to 50 meV left. The size correction (after Kumagai and Oba) uses a static permittivity of 10 to 20 by axis.", "The 4f electrons of Tb are held in the core, so any band edge, level or trapping that they would bring is left out.", "An electron that might trap itself beside it wasn't sought. This Tb has no valence electron left to give once the defect's charge is 0, so at +2 the further holes are on the host's atoms, some of which may have formed a new bond. Only the nearest neighbours are listed, so longer bonds may be left out.", "In such a compound of V, HSE06's gap may be too wide as well as too narrow, and the levels' depths err with it.", "The remaining notes are on the crystal's structure and ground state.", "In our tests on thirteen oxides of pentavalent V, the gap in r²SCAN was from 13% narrower than the measured one to 30% wider, and more often wider."], "caution": "Some of these results are doubtful; see the notes after them.", "structure": {"cell": {"a": 4.974, "b": 9.489, "c": 7.44, "beta": 100.25}, "sites": [["La", "2e", 0.0784, 0.25, 0.0009], ["V", "2e", 0.7358, 0.25, 0.3487], ["V", "4f", 0.4441, 0.5725, 0.3011], ["O", "2e", 0.0654, 0.25, 0.3532], ["O", "2e", 0.6141, 0.25, 0.125], ["O", "2e", 0.7165, 0.25, 0.723], ["O", "4f", 0.2227, 0.0089, 0.1442], ["O", "4f", 0.2817, 0.1096, 0.7815], ["O", "4f", 0.3883, 0.5926, 0.5598]], "relaxed_in": "r²SCAN", "starting_structure": "a calculated one from the Materials Project"}, "values": {"host_band_gap_eV": 4.2, "stable_charges": null, "transition_levels": [{"charges": "+2/0", "above_valence_band_eV": null, "below_conduction_band_eV": null}]}, "ground_state": {"method": "r²SCAN", "program": "our DFT code", "energy_above_hull_meV_per_atom": 14, "magnetic_order": "none"}, "notes_on_the_results": {"notes": ["VASP then ran HSE06 on four of the defect's structures and on the perfect cell, with the atoms held. Those are the states that were stable in r²SCAN or might become so, and the hybrid hasn't tested any other charge. The valence-band top is the perfect cell's highest level, moved by r²SCAN's step from its k-point to the true top, and the gap of 4.2 eV is HSE06's by our DFT code.", "The study in r²SCAN has these doubts. At a charge of +2, but for the move of the valence-band top to HSE06's, holes are bound hardly more deeply than in the perfect crystal, if at all, and may lie on the host. So that charge isn't counted. The charge +1 misses being stable by 0.22 eV. But its hole is taken to move with the valence-band top from r²SCAN to HSE06, which adds 0.69 eV, while those at +2 aren't, in much the same structure. So it may be stable, and its energy and levels aren't settled. Whether a charge more positive than 0 is stable isn't known, since that turns on an energy that this method can't give. The hybrid ran only on its structures, so a level beside a charge of +2 isn't settled here either.", "As the Fermi level rises through the gap, the defect's charge seems to go from +2 to 0. (+2/0) isn't settled, and came out 0.93 eV above the valence-band top and 3.27 eV below the conduction-band bottom. It takes more than one electron at once (negative U), and there the charge +1 lies 0.51 eV higher. No negative state was found to be stable in the gap.", "Counting from the valence-band top, the study from r²SCAN's energies, in the same gap, has (+2/0) at 0.88 eV. Not all of that study's levels are settled.", "At a charge of 0, it has 10 O at 2.34 to 3.06 Å, where La had 10 O at 2.46 to 2.98 Å. At a charge of +2, it has 10 O at 2.35 to 3.06 Å, where La had 10 O at 2.46 to 2.98 Å.", "At a charge of +2, HSE06 leaves a force of 1.1 eV/Å, net of any in the perfect cell, on an atom, so that state might gain up to some tenths of an eV by relaxing."]}, "run_times": {"this_property": ["Our DFT code, r²SCAN single point (26 atoms, 24 k-points): 10 s on 4 vCPUs (AMD EPYC).", "Our DFT code, HSE06 single point with band energies (26 atoms, 24 k-points, bands at 3 k-points): 2.2 min on 16 vCPUs (AMD EPYC).", "Our DFT code, r²SCAN single point with band energies (26 atoms, 63 k-points, bands at 4 k-points): 9 s on 16 vCPUs (AMD EPYC).", "Our DFT code, r²SCAN DFPT Γ-point phonons, permittivity and Born charges with their ground state (26 atoms, 48 k-points, further k-points of its own for the field's response): 98 s on 16 vCPUs (AMD EPYC).", "pydefect, finite-size charge corrections, 26 runs: 1 to 7 s each on 4 vCPUs (AMD EPYC), summing to 74 s.", "Its runs, timed or not, include those on the perfect crystal, and the semilocal search for the defect's structures."]}}